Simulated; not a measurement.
{"formula": "AgSc2PuO8", "space_group": "C2/m", "property": "relaxed structure and formation energy", "method": {"name": "r²SCAN", "program": "dft", "known_error": "On compounds of Pa to Cm in our tests, with or without rVV10, it missed over 50 measured formation enthalpies by 0.07 to 0.08 eV per atom and 147 volumes by 2.2% on average."}, "notes": ["A learned potential took the relaxation's first steps, and DFT finished it. No distortion of lower symmetry was looked for, except any that an order of spins or orbitals brings, so the crystal may be unstable against one.", "The values with spin–orbit coupling rest on a further run, with no atom moved and the spins started along c. All the others leave it out. With Pa to Cm we haven't tested the coupling's effect on the formation energy against measurement, and it can differ much between functionals and between programs.", "The hull is built from a list of measured and predicted phases of these elements, in the same method. Most of those were relaxed by a learned potential and then loosely by DFT, which in a few left the potential's cell as it was.", "In our tests the cohesive energies of 22 transition metals missed by 0.4 eV per atom on average, and a compound carries its elements' errors in proportion.", "In our tests the cohesive energies of Th to Cm missed by up to 1 eV per atom.", "The density takes Pu's mass number as 244.", "A label such as O1 counts that element's sites, in the structure's order.", "Our list of phases has no other structure of this formula, so none was compared.", "A partly filled 5f shell has several states in r²SCAN, and a calculation can end in one that is up to 0.1 eV per atom above the lowest, with another gap and another ranking of the magnetic orders.", "The moments on plutonium are the spins alone, without the orbital moment, which opposes the spin and is usually as large or larger. The real moments on plutonium, and their order, may be quite different, or they may vanish.", "Plutonium has no stable isotope, so this crystal is radioactive.", "Its gap is called direct or indirect in the zone of the magnetic cell, which is twice as large as the crystal's primitive cell and folds its bands. r²SCAN puts the filled 5f levels of plutonium too high and the empty ones too low, so the real gap may be much wider than r²SCAN's, as it was by 1.5 to 2 eV in our tests of three dioxides.", "r²SCAN can choose the wrong magnetic order, or give one to a crystal that really has none."], "values": {"formation_energy_eV_per_atom": -2.447, "energy_above_hull_meV_per_atom": 90, "cohesive_energy_eV_per_atom": 5.52, "band_gap_eV": 0.91, "gap_is_direct": false, "least_direct_gap_eV": 1.04, "density_g_per_cm3": 6.18, "volume_Å3_per_atom": 12.76, "magnetic_order": "antiferromagnetic", "kind_of_order_is_decided_in_this_method": true, "net_moment_μB_per_formula_unit": 0.0, "formation_energy_with_spin_orbit_eV_per_atom": -2.498, "band_gap_with_spin_orbit_eV": 0.93, "dimensions_of_bonding": 3, "is_polar": false, "nearest_neighbours_Å": {"Pu–O": 1.84, "Ag–O": 1.99, "Sc–O": 2.04}, "neighbours": {"Ag": "6 O (2 at 1.99, 2 at 2.01 and 2 at 2.68 Å) [AgO₄ square]", "Sc": "6 O at 2.04 to 2.21 Å [ScO₆ octahedron, angles 74 to 103°]", "Pu": "6 O (2 at 1.84, 2 at 1.98 and 2 at 2.20 Å) [PuO₆ octahedron, uneven bonds]", "O1": "1 Ag at 2.01 Å and 2 Sc at 2.04 Å", "O2": "1 Pu at 1.98 Å and 2 Sc at 2.19 Å", "O3": "1 Ag at 1.99 Å, 1 Sc at 2.07 Å and 1 Pu at 2.20 Å", "O4": "1 Pu at 1.84 Å, 1 Sc at 2.21 Å and 1 Ag at 2.68 Å"}, "shortest_distances_of_other_pairs_Å": {"Sc–Sc": 3.17, "Ag–Pu": 3.32, "Ag–Sc": 3.52, "Sc–Pu": 3.73}, "lowest_mixture_of_other_formulas": [{"formula": "AgScO2", "space_group": "P6_3/mmc", "share_of_atoms": 0.333, "formation_energy_eV_per_atom": -2.498, "structure_is_from": "the Materials Project"}, {"formula": "PuO2", "space_group": "Fm-3m", "share_of_atoms": 0.25, "formation_energy_eV_per_atom": -3.581, "structure_is_from": "the Materials Project"}, {"formula": "O2", "space_group": "C2/m", "share_of_atoms": 0.208, "formation_energy_eV_per_atom": -0.028, "structure_is_from": "the Materials Project"}, {"formula": "Sc2O3", "space_group": "Ia-3", "share_of_atoms": 0.208, "formation_energy_eV_per_atom": -3.857, "structure_is_from": "the Materials Project"}], "energy_above_that_mixture_meV_per_atom": 90}, "structure": {"cell": {"a": 7.04, "b": 6.59, "c": 6.639, "beta": 96.28}, "sites": [["Ag", "2a", 0, 0, 0], ["Sc", "4i", 0.4739, 0, 0.234], ["Pu", "2c", 0, 0, 0.5], ["O", "4g", 0, 0.3049, 0], ["O", "4h", 0, 0.3001, 0.5], ["O", "4i", 0.1824, 0, 0.2508], ["O", "4i", 0.2122, 0, 0.6888]], "relaxed_in": "r²SCAN", "before_relaxation": {"source": "a calculated one from the Alexandria database", "space_group": "C2/m", "cell": {"a": 7.127, "b": 6.678, "c": 6.688, "beta": 95.98}, "sites": [["Ag", "2a", 0, 0, 0], ["Sc", "4i", 0.4751, 0, 0.2349], ["Pu", "2c", 0, 0, 0.5], ["O", "4g", 0, 0.3074, 0], ["O", "4h", 0, 0.2996, 0.5], ["O", "4i", 0.1825, 0, 0.2534], ["O", "4i", 0.2141, 0, 0.6892]]}}, "notes_on_the_results": {"notes": ["Through its 6 O, Ag shares edges with 2 Pu, and corners with 8 Sc. Through its 6 O, Sc shares edges with 2 Sc, and corners with 4 Ag and 4 Pu. Through its 6 O, Pu shares edges with 2 Ag, and corners with 8 Sc.", "The formation energy is relative to fcc Ag, hcp Sc (ferromagnetic in r²SCAN, unlike the real metal; the moments lower that metal by about 40 meV per Sc atom), distorted δ-Pu (not its usual form, antiferromagnetic in r²SCAN, unlike the real metal) and O₂ molecules."]}, "run_times": {"relaxation_and_ground_state": ["The learned potential PET-OMat, first guess at the structure, which DFT may not use (12 atoms): 11 s on 4 vCPUs (AMD EPYC).", "r²SCAN single point, 7 runs (12 atoms): from 10 s (75 k-points, light settings) to 51 s (75 k-points, spin-polarised, light settings) on 4 vCPUs (Intel Xeon), summing to 3.6 min.", "r²SCAN single point, 13 runs (spin-polarised): from 14 s to 2.5 min (both of those: 24 atoms, 48 k-points, light settings) on 16 vCPUs, summing to 8.0 min.", "r²SCAN relaxation (12 atoms, 128 k-points, spin-polarised, 6 steps): 63 s on 16 vCPUs (Intel Xeon).", "r²SCAN single point with band energies, 3 runs (24 atoms, spin-polarised): from 24 s (128 k-points, bands at 37 k-points) to 48 s (128 k-points, bands at 226 k-points) on 16 vCPUs, summing to 99 s.", "r²SCAN+SOC single point with band energies (24 atoms, 40 k-points, bands at 14 k-points): 4.6 min on 16 vCPUs (Intel Xeon).", "Together these used 4.3 vCPU-hours."]}}